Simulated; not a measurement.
{"formula": "BaPt5", "space_group": "P6/mmm", "property": "electron–phonon coupling and superconductivity", "method": {"name": "Harmonic phonons and their coupling to the electrons by linear response in r²SCAN, without spin–orbit coupling, and then the isotropic Eliashberg equations, with an assumed μ* of 0.13, the conventional value (arXiv:cond-mat/9604124), which we take at the phonons' root mean square energy", "program": "dft", "known_error": "In our tests on 39 superconductors it gave 0.3 to 5.5 times the measured transition temperature, and typically 1.3 times, on 20 its λ was typically 1.5 times the value inferred from experiment, and a few metals that hardly superconduct, or don't, got transitions of up to 12 K."}, "notes": ["The mesh of phonons stands for a supercell 11 Å wide. The electrons' smearing of 0.4 eV, with which the phonons were calculated, can hide a weak charge-density wave. For the sums over the Fermi surface, the phonons and their coupling were interpolated onto a much denser mesh.", "Spin–orbit coupling is left out, which may matter with Pt.", "A transition temperature of zero means that none was found down to 0.1 K."], "structure": {"cell": {"a": 5.572, "c": 4.323}, "sites": [["Ba", "1a", 0, 0, 0], ["Pt", "2c", "1/3", "2/3", 0], ["Pt", "3g", 0.5, 0, 0.5]], "relaxed_in": "r²SCAN", "starting_structure": "a calculated one from the Materials Project"}, "values": {"electron_phonon_coupling_lambda": 0.31, "lambda_by_the_element_that_moves": {"Ba": 0.04, "Pt": 0.27}, "three_lowest_branches_share_of_lambda_percent": 28, "most_strongly_coupled_share_of_the_zone_that_gives_half_of_lambda_percent": 43, "superconducting_temperature_K": 0.0, "superconducting_temperature_at_other_mu_star_K": {"0.10": 0, "0.16": 0}, "superconducting_temperature_anisotropic_K": 0.0, "sommerfeld_coefficient_with_phonon_enhancement_mJ_per_K2_per_mol_of_formula_units": 9.4, "states_of_both_spins_at_fermi_level_per_eV_per_atom": 0.51, "plasma_energy_eV": 4.4, "root_mean_square_fermi_speed_1e6_m_per_s": 0.53, "coupling_weighted_logarithmic_mean_phonon_energy_meV": 11, "coupling_weighted_root_mean_square_phonon_energy_meV": 12, "lambda_times_mean_square_phonon_energy_meV2": 46, "phonon_energy_below_which_half_of_lambda_lies_meV": 10, "highest_phonon_energy_meV": 26}, "ground_state": {"method": "r²SCAN", "program": "dft", "energy_above_hull_meV_per_atom": 0, "magnetic_order": "none"}, "notes_on_the_results": {"notes": ["With an eighth of the points on the mesh for the Fermi surface, λ comes out 7% higher. That is usually mostly the coarser mesh's own error, and no error bar. The density of states on the mesh for the Fermi surface is 5% above the converged one, so λ is probably about as much too high. The figure that is given for the states at the Fermi level is the converged one, and not the mesh's. The phonons' own mesh wasn't refined. At q = (0, 0, 0.5) and q = (0.5, 0, 0.5) in the reciprocal axes of the cell that is given, where a distortion would double the primitive cell, the phonons are merely interpolated, so an instability there could be missed."]}, "run_times": {"this_property": ["r²SCAN single point, 2 runs (6 atoms): 5 s (96 k-points) and 14 s (972 k-points) on 4 vCPUs (AMD EPYC).", "r²SCAN relaxation (6 atoms, 441 k-points, 4 steps): 14 s on 4 vCPUs (AMD EPYC).", "r²SCAN relaxation (6 atoms, 972 k-points, 4 steps): 7 s on 16 vCPUs (AMD EPYC).", "r²SCAN DFPT electron–phonon coupling with its ground state, Boltzmann resistivity and Eliashberg equations (6 atoms, 324 k-points, 12-point q-mesh, 6,144-point fine k- and q-mesh): 40 min on 16 vCPUs (AMD EPYC).", "Together these used 11 vCPU-hours."]}}